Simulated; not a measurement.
{"formula": "Y2Ge2O7", "space_group": "Fd-3m", "property": "point defect", "of": {"defect": "interstitial Y"}, "method": {"name": "HSE06 supercell at one k-point, with the atoms held where r²SCAN left them after a search in PBEsol, and corrected for its size", "program": "VASP 6.6.1, with our DFT code for the band gap and the permittivities, and pydefect 0.10.1 for the correction", "known_error": "This sort of defect wasn't checked systematically, but donors' levels deeper than 0.1 eV were 0.3 eV from measured ones on average, and anion vacancies' 0.5 eV."}, "notes": ["Charges from +3 to +1 were calculated, in a supercell of 88 atoms whose images lie 9.9 Å apart. There, at one mean-value k-point, away from Γ, VASP relaxed nine defect structures with PBEsol, and then, with r²SCAN, the best at each charge that the defect held. A relaxation stops, often at its first step in the second functional, once it is predicted to gain under 4 meV more in the first or 8 meV in the second, and that gain is counted. One that runs out of steps may have up to 50 meV left. The size correction (after Kumagai and Oba) uses a static permittivity of 16.7.", "Each charge's spin was chosen at a k-point that splits degenerate levels, and in PBEsol unless another came close there, so a higher one may be the true one. Only its likeliest places were calculated, so a lower one may have been missed. Only the nearest neighbours are listed, so longer bonds may be left out.", "The remaining notes are on the crystal's structure and ground state.", "The gap in r²SCAN is typically 20 to 30% too narrow, by our tests."], "caution": "Some of these results are doubtful; see the notes after them.", "structure": {"origin_choice": 2, "cell": {"a": 9.915}, "sites": [["Y", "16c", 0, 0, 0], ["Ge", "16d", 0.5, 0.5, 0.5], ["O", "8a", 0.125, 0.125, 0.125], ["O", "48f", 0.4236, 0.125, 0.125]], "relaxed_in": "r²SCAN", "starting_structure": "a calculated one from the Materials Project"}, "values": {"host_band_gap_eV": 5.19, "stable_charges": [3, 2, 1, 0], "further_charges_may_be_stable": true, "transition_levels": [{"charges": "+3/+2", "above_valence_band_eV": 3.12, "below_conduction_band_eV": 2.07}, {"charges": "+2/+1", "above_valence_band_eV": 3.69, "below_conduction_band_eV": 1.5}, {"charges": "+1/0", "above_valence_band_eV": 5.17, "below_conduction_band_eV": 0.02, "kind": "shallow donor"}]}, "ground_state": {"method": "r²SCAN", "program": "our DFT code", "energy_above_hull_meV_per_atom": 0, "magnetic_order": "none"}, "notes_on_the_results": {"notes": ["VASP then ran HSE06 on four of the defect's structures and on the perfect cell, with the atoms held. Those are the states that were stable in r²SCAN or might become so, and the hybrid hasn't tested any other charge. The valence-band top is the perfect cell's highest level, moved by r²SCAN's step from its k-point to the true top, and the gap of 5.2 eV is HSE06's by our DFT code.", "As the Fermi level rises through the gap, the defect's charge goes from +3 to +2, then +1, then 0. (+3/+2) lies 3.12 eV above the valence-band top and 2.07 eV below the conduction-band bottom. (+2/+1) lies 3.69 eV above the valence-band top and 1.50 eV below the conduction-band bottom. (+1/0) is shallow: no supercell had that charge, and a hydrogen-like model with a calculated band mass of 0.34 free-electron masses binds it by roughly 0.017 eV. No negative state was found to be stable in the gap.", "Counting from the valence-band top, the study from r²SCAN's energies, in the same gap, has (+3/+2) at 3.11 eV; (+2/+1) at 3.65 eV; (+1/0) shallow, about 0.017 eV from the conduction-band bottom by a hydrogen-like model.", "At a charge of +3, it has 7 O at 2.12 to 2.32 Å. At a charge of +2, with one unpaired electron and 38% of the atoms' spin on one Ge, it has 6 O at 2.10 to 2.52 Å, and one Ge atom has moved 1.7 Å away from it. At a charge of +1, it has 9 O at 2.12 to 2.51 Å, and one Ge atom has moved 1.6 Å away from it.", "No run was made at a charge of 0, so a deeper state there isn't ruled out. No run was made at a negative charge, since the search stops where PBEsol shows no level of the defect's own for more electrons, so such a state isn't ruled out.", "A shallow level's depth isn't the hybrid's own, since the model takes its mass and permittivity from the study in r²SCAN. HSE06 often makes so wide a gap too narrow, by a few tenths of an eV or, in the widest, by over 2 eV, so levels may lie further from one edge or both than is given, and one just inside the true gap may be missed."]}, "run_times": {"this_property": ["Our DFT code, r²SCAN single point (22 atoms, 4×4×4 k-mesh): 6 s on 4 vCPUs (Intel Xeon 6975P-C).", "Our DFT code, HSE06 single point with band energies, 2 runs (22 atoms, 3×3×3 k-mesh, bands at 1 k-point): 18 to 24 s each on 16 vCPUs (AMD EPYC).", "Our DFT code, r²SCAN single point with band energies (22 atoms, 4×4×4 k-mesh, bands at 4 k-points): 7 s on 4 vCPUs (Intel Xeon 6975P-C).", "Our DFT code, r²SCAN DFPT Γ-point phonons, permittivity and Born charges with their ground state (22 atoms, 4×4×4 k-mesh, further k-points of its own for the field's response): 7.3 min on 4 vCPUs (AMD EPYC 7R43).", "pydefect, finite-size charge corrections, 21 runs: 2 to 10 s each on 4 vCPUs, summing to 72 s.", "Its runs, timed or not, include those on the perfect crystal, and the semilocal search for the defect's structures."]}}